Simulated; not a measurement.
{"formula": "Na2AgCuF8", "space_group": "P-1", "property": "band gap", "method": {"name": "HSE06, without phonons or spin–orbit coupling, but for the values that name the coupling", "program": "dft", "known_error": "In our one test on a compound with trivalent Cu, Ag or Au, the mixed-valent AgO, HSE06's gap was a few tenths of an eV narrower than the measured one, though it often overstates other metals' gaps between d levels."}, "notes": ["If this gap lies between the filled and the empty d levels of Ag and Cu, HSE06 may overstate it, since in pyrite it sets such levels over 1 eV farther apart than GW does (Zhang and Jiang, 2021, Front. Chem. 9, 747972).", "HSE06's band edges were sought on its k-mesh, at points where the ground state's bands lie at or near their edges, and where its own levels pointed to a narrower gap. So a place that symmetry doesn't fix is usually taken from those bands, and is only rough.", "Coordinates of k are in the reciprocal axes of the conventional cell."], "structure": {"cell": {"a": 4.802, "b": 4.868, "c": 7.153, "alpha": 83.43, "beta": 84.18, "gamma": 84.32}, "sites": [["Na", "2i", 0.4988, 0.4978, 0.259], ["Ag", "1a", 0, 0, 0], ["Cu", "1b", 0, 0, 0.5], ["F", "2i", 0.1658, 0.1939, 0.3052], ["F", "2i", 0.1685, 0.194, 0.7733], ["F", "2i", 0.2854, 0.7436, 0.4954], ["F", "2i", 0.3095, 0.7185, 0.9963]], "relaxed_in": "r²SCAN", "starting_structure": "a calculated one from the Alexandria database"}, "values": {"band_gap_eV": 3.5, "gap_type": "indirect", "valence_top_at": "zone-boundary point k = (0, 0.5, 0)", "conduction_bottom_at": "near k = (0.33, 0.33, −0.39)", "least_direct_gap_eV": 3.61, "least_direct_gap_at": "Γ", "band_gap_with_spin_orbit_eV": 3.49}, "ground_state": {"method": "r²SCAN", "program": "dft", "energy_above_hull_meV_per_atom": 37, "band_gap_eV": 1.52, "magnetic_order": "none"}, "notes_on_the_results": {"notes": ["The gap with spin–orbit coupling is HSE06's, less the 0.01 eV that the coupling takes from the gap in r²SCAN on this structure.", "In hindsight, the test on AgO probably shows no error of HSE06's."]}, "run_times": {"this_property": ["HSE06 single point with band energies (12 atoms, 64 k-points, bands at 4 k-points): 25 s on 16 vCPUs (Intel Xeon).", "r²SCAN+SOC single point with band energies (12 atoms, 64 k-points, with a search for the band edges over many further k-points): 8 s on 16 vCPUs (AMD EPYC).", "Together these used 8.8 vCPU-minutes.", "Of these, the runs added for a study of the band edges with spin–orbit coupling (methods run: r²SCAN+SOC) used 2.1 vCPU-minutes.", "A calculation may also rest on runs that weren't added for it."]}}